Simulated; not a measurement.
{"formula": "Y2V3Ge4", "space_group": "P2_1/c", "property": "relaxed structure and formation energy", "method": {"name": "r²SCAN", "program": "dft", "known_error": "On magnetic metals in our tests, it missed measured formation enthalpies by 0.08 eV per atom and volumes by 2% on average. Its competing phases and elements may have used any of our builds. Put on one zero, their energies agreed within 0.13 meV per atom in nine of ten, but about one magnetic run in fifty ended in another state."}, "notes": ["A learned potential took the relaxation's first steps, and DFT finished it. No distortion of lower symmetry was looked for, except any that an order of spins or orbitals brings, so the crystal may be unstable against one.", "The hull is built from a list of measured and predicted phases of these elements, in the same method. Most of those were relaxed by a learned potential and then loosely by DFT, which in a few left the potential's cell as it was.", "In our tests the cohesive energies of 22 transition metals missed by 0.4 eV per atom on average, and a compound carries its elements' errors in proportion.", "The states at the Fermi level are averaged over about 0.1 eV.", "A label such as V1 counts that element's sites, in the structure's order.", "The formation energy is relative to hcp Y (ferromagnetic in r²SCAN, unlike the real metal; the moments lower that metal by about 40 meV per Y atom), bcc V and diamond Ge.", "Our list of phases has no other structure of this formula, so none was compared.", "r²SCAN can give a metal moments that are too large, or that the real one lacks, and can choose the wrong order.", "r²SCAN's large moments on V made several metals' volumes over 5% too large in our tests."], "structure": {"cell": {"a": 7.004, "b": 7.026, "c": 6.864, "beta": 109.58}, "sites": [["Y", "4e", 0.3113, 0.1724, 0.4421], ["V", "2a", 0, 0, 0], ["V", "4e", 0.2434, 0.6655, 0.25], ["Ge", "4e", 0.0042, 0.6348, 0.8676], ["Ge", "4e", 0.4103, 0.547, 0.638]], "relaxed_in": "r²SCAN", "before_relaxation": {"source": "a calculated one from the Alexandria database", "space_group": "P2_1/c", "cell": {"a": 6.959, "b": 6.957, "c": 6.857, "beta": 109.57}, "sites": [["Y", "4e", 0.3133, 0.1702, 0.4439], ["V", "2a", 0, 0, 0], ["V", "4e", 0.2419, 0.6673, 0.2526], ["Ge", "4e", 0.0003, 0.6345, 0.8647], ["Ge", "4e", 0.4064, 0.5473, 0.6363]]}}, "values": {"formation_energy_eV_per_atom": -0.667, "energy_above_hull_meV_per_atom": 0, "cohesive_energy_eV_per_atom": 4.86, "band_gap_eV": 0.0, "states_at_fermi_level_per_eV_per_atom": 0.38, "unenhanced_sommerfeld_coefficient_mJ_per_K2_per_mol_of_atoms": 0.89, "density_g_per_cm3": 6.48, "volume_Å3_per_atom": 17.68, "magnetic_order": "antiferromagnetic", "kind_of_order_is_decided_in_this_method": true, "net_moment_μB_per_formula_unit": 0.0, "dimensions_of_bonding": 3, "is_polar": false, "nearest_neighbours_Å": {"V–Ge": 2.52, "Y–Ge": 2.84}, "neighbours": {"Y": "7 Ge at 2.84 to 3.02 Å, 4 V (1 at 3.28, 2 at 3.32 and 1 at 3.33 Å) and 3 Y (1 at 3.48 and 2 at 3.60 Å)", "V1": "6 Ge (2 at 2.69, 2 at 2.72 and 2 at 2.73 Å), 4 V (2 at 3.03 and 2 at 3.07 Å) and 4 Y (2 at 3.28 and 2 at 3.32 Å)", "V2": "6 Ge at 2.52 to 2.73 Å, 2 V at 3.03 and 3.07 Å and 2 Y at 3.32 and 3.33 Å", "Ge1": "5 V at 2.52 to 2.72 Å, 1 Ge at 2.64 Å and 3 Y (1 at 2.84, 1 at 2.93 and 1 at 2.97 Å)", "Ge2": "4 V (1 at 2.58, 1 at 2.66 and 2 at 2.73 Å), 1 Ge at 2.68 Å and 4 Y at 2.86 to 3.02 Å"}, "lowest_mixture_of_other_formulas": [{"formula": "V5Ge3", "space_group": "I4/mcm", "share_of_atoms": 0.533, "formation_energy_eV_per_atom": -0.422, "structure_is_from": "the Materials Project"}, {"formula": "YGe", "space_group": "Cmcm", "share_of_atoms": 0.356, "formation_energy_eV_per_atom": -0.977, "structure_is_from": "the Materials Project"}, {"formula": "Y2Ge3", "space_group": "Fmmm", "share_of_atoms": 0.111, "formation_energy_eV_per_atom": -0.826, "structure_is_from": "our own calculations"}], "energy_above_that_mixture_meV_per_atom": -3}, "run_times": {"relaxation_and_ground_state": ["The learned potential PET-OMat, first guess at the structure, which DFT may not use (18 atoms): 12 s on 4 vCPUs (Intel Xeon).", "r²SCAN single point (18 atoms, 36 k-points, spin-polarised): 2.1 min on 4 vCPUs (AMD EPYC).", "r²SCAN single point, 5 runs (18 atoms, spin-polarised): from 44 s (120 k-points, light settings) to 7.1 min (5×5×5 k-mesh, light settings) on 16 vCPUs (AMD EPYC), summing to 13 min.", "r²SCAN relaxation, 3 runs (18 atoms, spin-polarised): from 2.8 min (150 k-points, 5 steps) to 7.2 min (128 k-points, 7 steps) on 16 vCPUs (AMD EPYC), summing to 16 min.", "r²SCAN single point, 17 runs: from 8 s (18 atoms, 5×5×5 k-mesh, light settings) to 66 s (36 atoms, 144 k-points, spin-polarised) on 16 vCPUs, summing to 9.7 min.", "r²SCAN single point (18 atoms, 36 k-points, spin-polarised): 51 s on 4 vCPUs (AMD EPYC).", "r²SCAN relaxation (36 atoms, 72 k-points, spin-polarised, 6 steps): 37 s on 16 vCPUs (AMD EPYC).", "r²SCAN single point with band energies (36 atoms, 144 k-points, bands at 124 k-points, spin-polarised): 2.6 min on 16 vCPUs (AMD EPYC).", "Together these used 11 vCPU-hours."]}}